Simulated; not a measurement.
{"formula": "Cu2HgSiTe2Se2", "space_group": "C2", "property": "point defect", "of": {"defect": "La on Hg's site"}, "method": {"name": "r²SCAN+rVV10 supercell at one k-point, searched from several starting structures in PBEsol, corrected for its size, and set against HSE06's band edges", "program": "VASP 6.6.1, with our DFT code for the band edges and the permittivity, and pydefect 0.10.1 for the correction"}, "notes": ["Charges from +1 to −1 were calculated, in a supercell of 48 atoms whose images lie 11.0 Å apart. There, at one mean-value k-point, away from Γ, VASP relaxed twelve defect structures with PBEsol, and then, with r²SCAN+rVV10, the best at each charge that the defect held. A relaxation stops, often at its first step in the second functional, once it is predicted to gain under 4 meV more in the first or 8 meV in the second, and that gain is counted. One that runs out of steps may have up to 50 meV left. The size correction (after Kumagai and Oba) uses a static permittivity of 12.4 to 15.8 by axis, from our DFT code's perturbation theory with r²SCAN. That functional gives this crystal a direct gap of only 0.25 eV, so the permittivity is a rough one, from a coarse k-mesh that avoids the points of high symmetry.", "The remaining notes are on the crystal's structure and ground state.", "r²SCAN+rVV10 puts Cu's and Ag's filled d levels too high, so such a compound's gap is typically 0.6 to 1.1 eV too narrow, and can close."], "caution": "Some of these results are doubtful; see the notes after them.", "values": {"stable_charges": null, "transition_levels": null, "formation_energy_with_fermi_level_at_valence_band_top_eV": null, "formation_energy_with_fermi_level_in_mid_gap_eV": null}, "structure": {"cell": {"a": 12.661, "b": 5.932, "c": 5.909, "beta": 116.7}, "sites": [["Cu", "4c", 0.2499, 0, 0.2774], ["Hg", "2a", 0, 0.507, 0], ["Si", "2b", 0, 0.0332, 0.5], ["Te", "4c", 0.1391, 0.7859, 0.8607], ["Se", "4c", 0.1297, 0.2366, 0.4011]], "relaxed_in": "r²SCAN+rVV10", "starting_structure": "a calculated one from the Open Quantum Materials Database"}, "ground_state": {"method": "r²SCAN+rVV10", "program": "our DFT code", "energy_above_hull_meV_per_atom": 31, "magnetic_order": "none"}, "notes_on_the_results": {"notes": ["The band edges are HSE06's, by our DFT code, 0.8 eV apart. Aligned by the mean electrostatic potential, HSE06's valence-band top lies 0.46 eV below r²SCAN+rVV10's, and its conduction-band bottom 0.15 eV above r²SCAN+rVV10's, whose gap is 0.23 eV with the supercell's settings. These values leave out spin–orbit coupling, which narrows the ground state's gap by 0.06 eV. Unless it is said below, a deep level stays put while those edges move, so its depth changes by that edge's shift.", "The defect's levels aren't settled, since at a charge of −1 the whole cell rearranged. Started from the same rearrangement, the perfect supercell gains nothing that matters in PBEsol, so the rearrangement is the defect's own, and reaches too far for this cell.", "The study goes on without counting those runs of the defect, so none of the numbers below is settled. As the Fermi level rises through the gap, the defect's charge goes from +1 to 0. (+1/0) is shallow: no deeper state of its electron was found, and a hydrogen-like model with a calculated band mass of 0.1 free-electron masses binds it by under 0.01 eV.", "At a charge of +1, it has 2 Se at 2.83 to 2.91 Å, 3 Te at 3.05 to 3.49 Å, 2 Cu at 3.19 to 3.30 Å and 1 Si at 3.45 Å, where Hg had 2 Se at 2.72 Å and 2 Te at 2.80 Å, and lies 1.2 Å off the site.", "Formation energy, not settled: 1.88 eV with the Fermi level in mid-gap (1.46 eV at the valence-band top and 2.29 eV at the conduction-band bottom), under the conditions of growth that favour the defect most, with chemical potentials, counted from the elements at 0 K, of −5.30 eV for La and −0.18 eV for Hg, in equilibrium with solid Cu₄Si from our own calculations, solid Cu₇Te₄ from OQMD, solid HgTe from the Materials Project, solid SiSe₂ (structure by analogy), solid Cu₅Si₂Se₇ (structure by analogy) and solid La₃CuSiSe₇ from the Materials Project. These energies put the crystal 31 meV per atom above its competing phases of other formulas, so it is taken as level with them, which narrows the chemical potentials' range or fixes them.", "At a charge of −1 at least one starting structure didn't settle, or rearranged the whole cell, and is left out. Where La has a partly filled d or f shell, its levels are less sure, since r²SCAN misplaces such a shell.", "These further numbers aren't settled. Another state at a charge of −1 isn't counted, since the whole cell rearranged. If it is counted, then by r²SCAN+rVV10's own states, at +1, 0 and −1, the uncounted state at a charge of −1 misses being stable by 0.15 eV.", "With so narrow a gap in r²SCAN the bands are far from parabolic, so the band mass is rough, and so is a shallow level's depth. Only the nearest neighbours are listed, so longer bonds may be left out."], "on_the_method": {"known_error": "Twenty donors' levels were 0.15 eV from measured ones on average, but the seven deeper than 0.1 eV were 0.4 off and the worst 1.4; formation energies were 0.5 eV off for Schottky and Frenkel pairs, nearly all in halides, and a like calculation of neutral oxygen vacancies was 0.8 eV off."}}, "run_times": {"this_property": ["Our DFT code, r²SCAN single point, 2 runs (8 atoms): 9 s (48 k-points) and 23 s (200 k-points) on 4 vCPUs (AMD EPYC).", "Our DFT code, r²SCAN single point with band energies (8 atoms, 135 k-points, bands at 172 k-points): 20 s on 16 vCPUs (AMD EPYC).", "Our DFT code, r²SCAN single point with band energies (8 atoms, 135 k-points, bands at 5 k-points): 14 s on 4 vCPUs (AMD EPYC).", "Our DFT code, HSE06 single point with band energies, 2 runs (8 atoms, 75 k-points): 95 s (bands at 1 k-point) and 2.4 min (bands at 5 k-points) on 16 vCPUs (AMD EPYC).", "Our DFT code, HSE06 single point (8 atoms, 75 k-points): 59 s on 16 vCPUs (AMD EPYC).", "Our DFT code, r²SCAN single point with band energies (8 atoms, 5×5×5 k-mesh, bands at 4 k-points): 13 s on 4 vCPUs (AMD EPYC 9R45).", "Our DFT code, r²SCAN DFPT permittivity and Born charges with their ground state (8 atoms, 50 k-points): 7.2 min on 4 vCPUs (AMD EPYC 9R45).", "Our DFT code, r²SCAN DFPT Γ-point phonons with their ground state (8 atoms, 50 k-points): 57 min on 4 vCPUs (Intel Xeon 6975P-C).", "pydefect, finite-size charge corrections, 11 runs: 1 to 3 s each on 4 vCPUs (AMD EPYC), summing to 24 s.", "Its runs, timed or not, include those on the perfect crystal, and any on an element, but not those behind its hull of competing phases."]}}